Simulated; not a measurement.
{"formula": "Ru5RhGa6", "space_group": "Immm", "property": "magnetic ground state among collinear orders", "method": {"name": "r²SCAN", "program": "dft", "known_error": "On metals with no moment on V to Ni or in an f shell in our tests, it told rightly whether a magnet has a net moment or is an antiferromagnet in 4 of 7, gave moments to 7 of 18 that have no magnetic order, and made weak magnets' moments several times too large. Its competing phases and elements may have used any of our builds. Put on one zero, their energies agreed within 0.13 meV per atom in nine of ten, but about one magnetic run in fifty ended in another state."}, "notes": ["The moments are spins alone, and a site's is that within a sphere whose radius is about 0.4 of its atom's shortest bond.", "A label such as Ru1 counts that element's sites, in the structure's order."], "caution": "Some of these results are doubtful; see the notes after them.", "values": {"magnetic_order": "ferromagnetic", "kind_of_order_is_decided_in_this_method": false, "net_moment_μB_per_formula_unit": 0.47, "magnetisation_T": 0.034, "site_moments_μB": {"Ru1": 0.07, "Ru2": 0.08, "Ru3": 0.11}, "spin_polarisation_at_fermi_level_percent": -18, "list_of_orders": [{"order": "parallel spins", "energy_meV_per_magnetic_atom": 0}, {"order": "no moments", "energy_meV_per_magnetic_atom": 1.1}]}, "structure": {"cell": {"a": 4.242, "b": 5.996, "c": 12.716}, "sites": [["Ru", "2a", 0, 0, 0], ["Ru", "4i", 0, 0, 0.3353], ["Ru", "4j", 0.5, 0, 0.1672], ["Rh", "2d", 0.5, 0, 0.5], ["Ga", "4h", 0, 0.2527, 0.5], ["Ga", "8l", 0, 0.2486, 0.1674]], "relaxed_in": "r²SCAN", "starting_structure": "a calculated one from the Alexandria database"}, "ground_state": {"method": "r²SCAN", "program": "dft", "energy_above_hull_meV_per_atom": 3}, "notes_on_the_results": {"notes": ["By their coarse meshes of k-points, the list's energies can be several meV off.", "The polarisation is averaged over about 0.1 eV, and is negative since it favours the minority spin.", "The magnetic order is undecided, since the lowest states are too close to rank with confidence. One of them has no moments, and the values are for another. DFT often gives a metal weak moments that the real one lacks, so this one's may not be real.", "This is the lowest state found from 11 collinear starts. The list's distances and energies, per Ru, are from rougher runs with fewer k-points, on the structure relaxed from parallel spins. With the full k-points, and relaxed only where that promised a gain, the best other state lies 0.5 meV per Ru higher."]}}